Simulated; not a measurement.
{"formula": "Ag3(CO3)2", "space_group": "P-1", "property": "effective masses", "method": {"name": "r²SCAN+rVV10 without spin–orbit coupling or phonons, as the bare bands' conductivity masses, averaged over each edge's carriers at 300 K", "program": "The DFT code and BoltzTraP2 26.3.1", "known_error": "We have no test on magnets or on bands as narrow as its electrons', whose masses depend strongly on the functional, and whose real carriers often hop as small polarons."}, "notes": ["A carrier's mass is the harmonic mean over directions.", "The distance to the next band is the least at one k-point, among the states within 0.1 eV of the edge.", "The moments are held in their order, which a real crystal may have lost at 300 K. Another order, even of nearly the same energy, can halve or double a heavy mass.", "Values are capped at 50 mₑ. A heavier mass is only rough, and the interpolation's noise can make it far too light.", "The remaining notes are on the crystal's structure and ground state.", "A non-collinear magnetic order, of which none was calculated, may be lower.", "r²SCAN+rVV10 can choose the wrong magnetic order, or give one to a crystal that really has none."], "caution": "Some of these results are doubtful; see the notes after them.", "values": {"electron_mass_mₑ": 11, "electron_masses_by_direction_mₑ": {"along [110]": 4.6, "at 3° from the normal to the ab plane": 24, "at 20° from [1−10]": "over 50"}, "electron_density_of_states_mass_mₑ": 14, "effective_density_of_conduction_states_at_300_K_per_cm3": 1.3e+21, "distance_to_the_next_conduction_band_of_its_spin_eV": 1.37, "hole_mass_mₑ": 0.75, "hole_masses_by_direction_mₑ": {"at 17° from the normal to the ab plane": 0.3, "at 17° from [110]": 1.6, "at 21° from [1−10]": "over 50"}, "hole_density_of_states_mass_mₑ": 4.0, "effective_density_of_valence_states_at_300_K_per_cm3": 2e+20, "distance_to_the_next_valence_band_of_its_spin_eV": 0.43}, "structure": {"cell": {"a": 3.222, "b": 4.6, "c": 9.381, "alpha": 92.88, "beta": 92.86, "gamma": 91.67}, "sites": [["Ag", "1a", 0, 0, 0], ["Ag", "2i", 0.2352, 0.2026, 0.5803], ["C", "2i", 0.2054, 0.2626, 0.2467], ["O", "2i", 0.0089, 0.0098, 0.2387], ["O", "2i", 0.2937, 0.3707, 0.1301], ["O", "2i", 0.3047, 0.3916, 0.3686]], "relaxed_in": "r²SCAN+rVV10", "starting_structure": "a calculated one from the Alexandria database"}, "ground_state": {"method": "r²SCAN+rVV10", "program": "dft", "energy_above_hull_meV_per_atom": 24, "magnetic_order": "antiferromagnetic"}, "notes_on_the_results": {"notes": ["Electrons: 4.62 mₑ along [110], 24.5 at 3° from the normal to the ab plane and 240 at 20° from [1−10], with a harmonic mean of 11.5. Their density-of-states mass, with all bands and valleys, is 13.7 mₑ. At the edge's own wavevector, the next band of its spin lies 2.26 eV higher. Among the states within 0.1 eV of the edge, that vertical distance falls to about 1.37 eV.", "Holes: 0.30 mₑ at 17° from the normal to the ab plane, 1.57 at 17° from [110] and 87 at 21° from [1−10], with a harmonic mean of 0.75. Their density-of-states mass, with all bands and valleys, is 4.00 mₑ. At the edge's own wavevector, the next band of its spin lies 0.81 eV lower. Among the states within 0.1 eV of the edge, that vertical distance falls to about 0.43 eV.", "The gap of these bands, 0.28 eV, is well under HSE06's, 1.03, so their edges may be other states than the real ones, or have other shapes.", "The magnetic cell is twice as large as the crystal's primitive cell. That folds the bands, so the next band can be the same one, brought from another wavevector.", "The remaining notes are on the crystal's structure and ground state.", "The crystal's relaxation began in space group C2/m with 11 atoms in the primitive cell, and didn't keep that symmetry.", "In r²SCAN+rVV10, a gap as narrow as this crystal's is often half the real one, or less."]}, "run_times": {"this_property": ["r²SCAN+rVV10 single point with band energies, 5 runs (22 atoms, 144 k-points, spin-polarised): from 50 s (bands at 114 k-points) to 3.0 min (bands at 300 k-points) on 16 vCPUs (Intel Xeon), summing to 8.4 min.", "r²SCAN+rVV10 single point with band energies (22 atoms, 144 k-points, bands at 1 k-point, spin-polarised): 91 s on 4 vCPUs (Intel Xeon).", "BoltzTraP2, band interpolation and Boltzmann transport (22 atoms, 6 bands, 648 irreducible k-points): 13 s on 4 vCPUs (Intel Xeon).", "Together these used 2.4 vCPU-hours."]}}